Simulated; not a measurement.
{"formula": "NbRh", "space_group": "P4/mmm", "property": "electron–phonon coupling and superconductivity", "method": {"name": "An attempt at harmonic phonons and their coupling to the electrons by linear response in r²SCAN, without spin–orbit coupling", "program": "dft", "known_error": "In our tests, several metals that have been made had an imaginary phonon in PBEsol, and of the 48 that didn't, three had one in r²SCAN."}, "values": {"electron_phonon_coupling_lambda": null, "superconducting_temperature_K": null}, "structure": {"cell": {"a": 2.849, "c": 3.851}, "sites": [["Nb", "1a", 0, 0, 0], ["Rh", "1d", 0.5, 0.5, 0.5]], "relaxed_in": "r²SCAN", "starting_structure": "a measured one from the Crystallography Open Database"}, "ground_state": {"method": "r²SCAN", "program": "dft", "energy_above_hull_meV_per_atom": 0, "magnetic_order": "none"}, "notes_on_the_results": {"notes": ["No value is given. In r²SCAN it has an imaginary harmonic phonon, of 6.0i meV at q = (0.25, 0, 0.5) in the reciprocal axes of the cell that is given. The crystal may distort, or be held by its atoms' own motion, or the functional may be wrong. In that phonon, Nb has 68% of the atoms' mean square displacement and Rh 32%. That displacement is 68% in the plane of a and b and 32% along c. Of the mean square motion between Nb and its nearest neighbours (Rh and Nb), 33% is along the bonds and the rest across them. There were 2 runs, in which the phonons' mesh, the k-points and the Fermi surface's mesh stood for supercells of the following widths. At 11, 33 and 89 Å, some phonons came out imaginary between the calculated wavevectors. At 14, 28 and 96 Å, a calculated phonon was imaginary, at 6.0i meV."]}, "run_times": {"this_property": ["r²SCAN single point (2 atoms, 256 k-points): 6 s on 4 vCPUs (Intel Xeon).", "r²SCAN relaxation, 2 runs (2 atoms, 4 steps): 18 s (2,916 k-points) and 29 s (6,760 k-points) on 4 vCPUs (Intel Xeon).", "r²SCAN DFPT electron–phonon coupling with its ground state, Boltzmann resistivity and Eliashberg equations, completed despite an imaginary phonon (2 atoms, 864 k-points, 32-point q-mesh, 16,384-point fine k- and q-mesh): 8.5 min on 16 vCPUs (Intel Xeon).", "r²SCAN DFPT electron–phonon coupling with its ground state, Boltzmann resistivity and Eliashberg equations, stopped early after an imaginary phonon (2 atoms, 512 k-points, 64-point q-mesh): 53 s on 16 vCPUs (Intel Xeon).", "Together these used 2.6 vCPU-hours."]}}